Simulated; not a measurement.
{"formula": "BaIrGe", "space_group": "P2_13", "property": "plasma frequency and Fermi velocity", "method": {"name": "r²SCAN", "program": "The DFT code and BoltzTraP2 26.3.1", "known_error": "In our tests on 28 metals, its plasma frequencies missed the measured ones by 13% in the median and were mostly too high, most of all in the magnets Fe and FeSn, at 1.7 and 2.6 times the measured."}, "notes": ["BoltzTraP2 interpolated the bands from 48 irreducible k-points. The sums over the Fermi surface are at 300 K, without spin–orbit coupling. The plasma frequency is Drude's, unscreened. All electrons are taken to have one mean free path λ, which isn't calculated. Correlations that make electrons heavier are left out."], "structure": {"cell": {"a": 6.758}, "sites": [["Ba", "4a", 0.1024, 0.1024, 0.1024], ["Ir", "4a", 0.8417, 0.8417, 0.8417], ["Ge", "4a", 0.4007, 0.4007, 0.4007]], "relaxed_in": "r²SCAN", "starting_structure": "a calculated one from the Alexandria database"}, "values": {"plasma_frequency_eV": 2.86, "rms_fermi_velocity_1e5_m_per_s": 3.18, "resistivity_times_mean_free_path_1e-16_ohm_m2": 22.1}, "ground_state": {"method": "r²SCAN", "program": "dft", "energy_above_hull_meV_per_atom": 13, "magnetic_order": "none"}, "notes_on_the_results": {"notes": ["On their own k-mesh, these sums have 0.79 states per eV and atom at the Fermi level.", "The remaining notes are on the crystal's structure and ground state.", "The crystal lies 13 meV per atom above another structure of this formula, one from OQMD in space group P4/nmm."]}, "run_times": {"this_property": ["r²SCAN single point with band energies, 2 runs (12 atoms, 128 k-points): 30 s (bands at 22 k-points) and 44 s (bands at 48 k-points) on 4 vCPUs (Intel Xeon).", "r²SCAN single point with band energies (12 atoms, 128 k-points, bands at 320 k-points): 23 s on 16 vCPUs (AMD EPYC).", "BoltzTraP2, band interpolation and Boltzmann transport, 2 runs (12 atoms, 5 bands): 3 s (22 irreducible k-points) and 3 s (48 irreducible k-points) on 4 vCPUs (Intel Xeon).", "Together these used 11 vCPU-minutes."]}}